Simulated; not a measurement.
{"material": "amorphous InGaZnO₄", "defect": "Sb in place of In", "method": "These results are calculated by density functional theory, in the hybrid HSE06 unless a key names another functional. The film is modelled by 6 periodic cells, with no surface, which were chosen from 8 for a low energy and a wide gap. First the learned potential PET-MAD-S 1.6 quenched them from the melt at about 60 K/ps, with springs to keep hot anions from pairing. r²SCAN then aged each by keeping whichever of over 100 local disturbances lowered it, and r²SCAN+rVV10 relaxed it to zero stress. Plain r²SCAN then relaxed its atoms once more. Each site is a random In atom of a cell. The film only relaxes about the defect, and isn't melted or annealed with it, so an impurity that was there during growth may be bonded otherwise. Our plane-wave PAW DFT code relaxed each charge at fixed volume and spin, first in r²SCAN (500 eV) from distorted starts and from the neighbouring charges' structures, and then in HSE06 (450 eV) from the best of those, at the k-point (¼, ¼, ¼), with Γ too for the band edges. Spin–orbit coupling and zero-point motion are left out. Charged cells have Kumagai and Oba's correction, and vertical levels that of Gake et al., both in our own code, with the film's dielectric constants from perturbation theory in r²SCAN, at Γ in one to three of its cells.", "known_error": "In our tests, mostly on vacancies, H and main-group guests in oxides and nitrides, a site's thermodynamic level in HSE06 moved by 0.05 eV in VASP at the same structures (root mean square), by 0.2 in a cell four times as large, and by 0.2 with 60% more starts, which moved a mean of six sites by 0.1. Most hardly moved, and a few by 1 eV or more. Those starts moved HSE06's vertical levels by 0.4 eV, and formation energies in both HSE06 and r²SCAN by 0.2, apart from two sites in Si₃N₄. Where we compared them, HSE06's gaps of such cells lay from about 1.5 eV under measured ones (SiO₂ and AlN) to about 1 over (Nb₂O₅), so whether a level near an edge is in a real film's gap isn't settled.", "check_against_measurements": "In HSE06, eleven vertical levels in amorphous oxides were 0.9 eV from measured absorption, photoemission and detrapping energies (root mean square), which misses our bar of 0.6, though an absorption also has the attraction that these leave out. The error in a change was 1.2 eV, against 2.1 for predicting none. HSE06's thermodynamic levels in two silicate glasses failed against redox potentials in melts: under 80% of pairs were in order, and changes were worse than predicting none. A melt compensates each charge and these cells don't, and the errors follow the defect's charge, by about 1 eV for each unit.", "definitions": "A level is the Fermi level at which two relaxed charges are equal in energy, whatever barrier lies between them. A vertical level keeps the atoms of its first charge, and has no attraction between electron and hole. Each method's edges are its own highest filled and lowest empty levels of the same cell with nothing added. They can be tail states, and they and the film's own traps can lie on the miscoordinated atoms that a fast quench leaves. U is the level at which a charge gains an electron less that at which it loses one. It is given only at sites where every carrier is on or beside the defect, and the spin on the Sb changes in both steps with no bond between anions made or broken, so its mean needn't be the difference of the mean levels. A carrier counts as spread if under about half of it lies in a sphere of 15 atoms' volume. So small a cell can't hold a shallow, hydrogen-like state. A state with no unpaired electron is spin-restricted. Each method has its own state of each charge, which is the lowest that it found, except that one with a spread carrier has to be 0.7 eV lower to count, and one with a carrier trapped elsewhere 0.5 eV. Charges that weren't tried can be lower, as the film itself can trap further carriers. A bond is any contact within 0.45 Å of the covalent radii's sum that no third atom bridges at over 80°. Formation energies have the Fermi level at the method's own valence edge, and exchange atoms with rhombohedral Sb and tetragonal In. They leave out what the glass itself gained, where undoing the defect shows a gain. If the Sb held all the change, its formal valence would be the charge plus 3. An atom's spin or share is that in its Voronoi cell.", "charges_tried": ["+2", "+1", "0", "−1"], "site": "5 of 6", "place_angstrom": [2.23, 6.42, 6.03], "bonds_of_the_In_that_was_there_in_r2scan": "O at 2.11, O at 2.14, O at 2.16, O at 2.22, O at 2.23, O at 2.37 Å", "the_host_cells_atoms_by_number_of_bonds_in_r2scan": {"Ga": {"4": 8, "5": 6, "6": 1}, "In": {"5": 9, "6": 6}, "O": {"3": 26, "4": 33, "5": 1}, "Zn": {"4": 9, "5": 6}}, "structure_before_relaxing_made_from_the_r2scan_host": {"lattice_angstrom": [[10.6, -0.059, 0.395], [-0.066, 11.175, 0.141], [0.393, 0.138, 10.858]], "positions_angstrom": {"Ga1": [1.38, 1.58, 4.5], "Ga2": [7.53, 7.0, 7.79], "Ga3": [9.62, 3.79, 11.62], "Ga4": [6.83, 8.03, 1.94], "Ga5": [9.24, 5.79, 5.77], "Ga6": [1.79, 3.6, 10.09], "Ga7": [7.7, 9.01, 9.91], "Ga8": [8.9, 9.95, 2.84], "Ga9": [10.63, 9.94, 10.48], "Ga10": [6.16, 10.02, 4.34], "Ga11": [10.18, 0.3, 7.82], "Ga12": [4.55, 5.73, 8.02], "Ga13": [0.6, 0.94, 1.08], "Ga14": [3.79, 7.86, 2.95], "Ga15": [2.96, 10.73, 3.1], "In16": [4.74, 8.88, 8.29], "In17": [4.04, 1.18, 6.01], "In18": [5.61, 6.95, 5.17], "In19": [6.97, 5.19, 2.85], "In20": [8.05, 1.34, 9.71], "In21": [6.56, 4.03, 5.97], "In22": [4.73, 2.64, 8.94], "In23": [10.04, 5.07, 8.82], "In24": [2.7, 0.05, 8.93], "In25": [8.59, 1.82, 3.44], "In26": [10.65, 8.45, 7.77], "In27": [0.81, 7.82, 3.64], "In28": [9.82, 7.12, 0.9], "In29": [0.23, 4.5, 3.02], "O30": [0.6, 2.84, 11.37], "O31": [8.21, 6.08, 9.19], "O32": [2.21, 4.14, 2.46], "O33": [0.51, 6.43, 2.05], "O34": [2.48, 11.25, 4.87], "O35": [0.88, 3.6, 8.49], "O36": [1.32, 8.24, 10.39], "O37": [10.33, 5.34, 10.89], "O38": [8.12, 6.76, 2.06], "O39": [5.58, 7.15, 3.04], "O40": [2.74, 2.77, 5.14], "O41": [0.54, 1.57, 6.31], "O42": [2.83, 6.67, 3.99], "O43": [5.39, 4.55, 9.18], "O44": [3.86, 10.44, 7.25], "O45": [8.47, 1.33, 7.61], "O46": [1.84, 1.09, 2.49], "O47": [6.68, 8.7, 5.5], "O48": [3.15, 2.37, 10.46], "O49": [8.86, 3.96, 2.55], "O50": [7.97, 11.05, 4.67], "O51": [1.2, -0.35, -0.07], "O52": [6.78, 8.56, 8.34], "O53": [3.13, 1.77, 7.86], "O54": [9.65, 8.81, 4.06], "O55": [5.58, 0.54, 4.77], "O56": [8.51, 3.34, 10.25], "O57": [6.19, 5.92, 7.02], "O58": [2.16, 9.14, 2.52], "O59": [5.65, 2.38, 6.96], "O60": [4.06, 10.01, 10.06], "O61": [4.07, 7.58, 6.56], "O62": [4.29, 9.35, 4.07], "O63": [10.51, 2.56, 4.36], "O64": [3.48, 7.29, 1.2], "O65": [7.12, 10.67, 10.28], "O66": [7.86, 2.65, 5.19], "O67": [10.95, 5.73, 5.14], "O68": [5.98, 4.92, 0.96], "O69": [9.68, 0.44, 2.34], "O70": [9.35, 9.18, 1.2], "O71": [4.34, 11.2, 1.99], "O72": [1.4, 8.38, 5.66], "O73": [4.21, 7.08, 9.25], "O74": [0.95, 6.62, 7.83], "O75": [9.0, 7.33, 6.73], "O76": [7.11, 1.85, 1.99], "O77": [5.32, 4.84, 4.45], "O78": [6.61, 8.07, 11.09], "O79": [1.01, 10.21, 8.31], "O80": [9.51, 10.02, 7.08], "O81": [9.87, 11.61, 9.85], "O82": [7.02, 9.69, 2.68], "O83": [9.47, 8.56, 9.65], "O84": [2.6, 5.19, 10.42], "O85": [4.55, 2.83, 2.53], "O86": [6.02, 1.85, 10.33], "O87": [9.13, 4.42, 7.02], "O88": [7.72, 5.6, 4.8], "O89": [3.25, 4.88, 7.04], "Zn90": [2.38, 8.95, 0.52], "Zn91": [7.26, 0.97, 6.08], "Zn92": [7.14, 4.77, 10.0], "Zn93": [3.66, 4.05, 3.83], "Zn94": [3.07, 9.4, 5.75], "Zn95": [8.57, 9.28, 5.63], "Zn96": [1.99, 3.18, 6.99], "Zn97": [5.28, 6.62, 10.97], "Zn98": [5.12, -0.26, 0.12], "Zn99": [5.55, 1.21, 2.92], "Zn100": [2.28, 5.76, 1.36], "Zn101": [5.82, 2.95, 1.01], "Zn102": [2.97, 2.49, 1.53], "Zn103": [9.54, 2.65, 6.36], "Zn104": [2.14, 6.77, 9.43], "Sb105": [2.23, 6.42, 6.03]}}, "gap_in_hse06_ev": 2.5, "gap_in_r2scan_ev": 1.34, "levels": [{"charges": "+2/+1", "above_valence_edge_in_hse06_ev": 2.1, "below_conduction_edge_in_hse06_ev": 0.4, "above_valence_edge_in_r2scan_ev": 1.16}, {"charges": "+1/0", "above_valence_edge_in_hse06_ev": 1.25, "below_conduction_edge_in_hse06_ev": 1.26, "above_valence_edge_in_r2scan_ev": 0.47}, {"charges": "0/−1", "above_valence_edge_in_hse06_ev": null, "below_conduction_edge_in_hse06_ev": null, "notes_on_hse06": ["Here there is no value, as a carrier is spread over the cell at charge −1."]}, {"charges": "+2/0", "above_valence_edge_in_hse06_ev": 1.68, "below_conduction_edge_in_hse06_ev": 0.83, "above_valence_edge_in_r2scan_ev": 0.82}], "vertical_levels": [{"from_charge": "+1", "to_charge": "+2", "above_valence_edge_in_hse06_ev": 0.6, "below_conduction_edge_in_hse06_ev": 1.91}, {"from_charge": "+1", "to_charge": "0", "above_valence_edge_in_hse06_ev": 2.65, "below_conduction_edge_in_hse06_ev": -0.14, "notes_on_hse06": ["Here it lies within the conduction band."]}, {"from_charge": "0", "to_charge": "+1", "above_valence_edge_in_hse06_ev": -0.04, "below_conduction_edge_in_hse06_ev": 2.54, "notes_on_hse06": ["Here it lies within the valence band."]}], "u_by_charge_in_hse06_ev": {"+1": -0.85}, "states_in_hse06": [{"charge": "+2", "unpaired_electrons": 0, "lowest_of_the_charges_tried_at_fermi_levels": "below 1.68 eV", "formation_energy_in_r2scan_ev": -0.7, "correction_included_in_hse06_ev": 0.61, "bonds_of_the_added_Sb": "O at 1.97, O at 1.98, O at 1.99, O at 2.01, O at 2.02, O at 2.12 Å", "unpaired_electrons_tried_in_either_method": [0], "starts": {"HSE06": 1, "r²SCAN": 13}, "largest_force_ev_per_angstrom": 0.017, "relaxed_positions_of_atoms_that_moved_over_0.15_angstrom": {"Ga5": [9.38, 5.77, 5.84], "In23": [9.92, 4.88, 8.9], "In27": [0.68, 7.99, 3.55], "O42": [3.13, 6.52, 4.23], "O61": [3.88, 7.61, 6.56], "O67": [11.19, 5.75, 5.32], "O72": [1.44, 8.32, 5.53], "O74": [1.14, 6.72, 7.67], "O77": [5.47, 4.82, 4.39], "O88": [7.95, 5.47, 4.79], "O89": [3.18, 5.06, 6.85]}}, {"charge": "+1", "unpaired_electrons": 1, "carriers": "on or beside the defect", "formation_energy_in_r2scan_ev": 0.45, "correction_included_in_hse06_ev": 0.17, "bonds_of_the_added_Sb": "O at 2.00, O at 2.05, O at 2.06, O at 2.10, O at 2.19 Å", "atoms_with_most_spin": [{"atom": "Sb105", "spin": 0.32}, {"atom": "O89", "spin": 0.18, "from_the_added_atom_angstrom": 2.1, "bonds": "Ga at 1.84, Sb at 2.10, Zn at 2.24 Å"}, {"atom": "O42", "spin": 0.1, "from_the_added_atom_angstrom": 2.1, "bonds": "Ga at 1.88, Sb at 2.06, In at 2.40 Å"}], "unpaired_electrons_tried_in_either_method": [1], "starts": {"HSE06": 1, "r²SCAN": 16}, "largest_force_ev_per_angstrom": 0.028, "relaxed_positions_of_atoms_that_moved_over_0.15_angstrom": {"In16": [4.8, 8.97, 8.43], "O61": [3.96, 7.47, 6.45], "O67": [10.83, 5.82, 4.99], "O80": [9.62, 10.03, 6.99]}}, {"charge": "0", "unpaired_electrons": 0, "carriers": "on or beside the defect", "lowest_of_the_charges_tried_at_fermi_levels": "above 1.68 eV", "formation_energy_in_r2scan_ev": 0.93, "bonds_of_the_added_Sb": "O at 2.01, O at 2.04, O at 2.04, O at 2.44, O at 2.48 Å", "other_minima": [{"uncorrected_energy_over_this_in_hse06_ev": 0.2, "unpaired_electrons": 0}], "unpaired_electrons_tried_in_either_method": [0, 2], "starts": {"HSE06": 2, "r²SCAN": 31}, "largest_force_ev_per_angstrom": 0.028, "relaxed_positions_of_atoms_that_moved_over_0.15_angstrom": {"In16": [4.83, 9.09, 8.51], "In22": [4.68, 2.95, 8.88], "In24": [2.61, 0.25, 9.14], "O42": [2.73, 6.7, 3.86], "O43": [5.46, 4.91, 9.5], "O44": [3.98, 10.28, 7.13], "O60": [3.99, 10.15, 10.12], "O61": [3.99, 7.1, 6.41], "O67": [10.77, 5.86, 4.9], "O68": [6.15, 4.88, 1.05], "O72": [1.51, 8.16, 5.65], "O73": [4.13, 7.26, 9.13], "O80": [9.75, 10.04, 6.94], "O86": [5.97, 1.96, 10.21], "O87": [9.27, 4.48, 6.99], "O89": [3.72, 4.35, 7.55], "Zn92": [7.3, 4.83, 10.07], "Zn98": [5.08, -0.08, 0.1], "Sb105": [2.26, 6.27, 5.8]}}, {"charge": "−1", "unpaired_electrons": 1, "carriers": "some spread over the cell", "bonds_of_the_added_Sb": "O at 2.01, O at 2.04, O at 2.04, O at 2.44, O at 2.48 Å", "atoms_with_most_spin": [{"atom": "In21", "spin": 0.04, "from_the_added_atom_angstrom": 4.8, "bonds": "O at 2.06, O at 2.08, O at 2.11, O at 2.23, O at 2.35 Å"}], "other_minima": [{"uncorrected_energy_over_this_in_hse06_ev": 0.2, "unpaired_electrons": 1}], "unpaired_electrons_tried_in_either_method": [1], "starts": {"HSE06": 3, "r²SCAN": 19}, "largest_force_ev_per_angstrom": 0.025, "relaxed_positions_of_atoms_that_moved_over_0.15_angstrom": {"In16": [4.84, 9.09, 8.5], "In21": [6.42, 3.98, 5.99], "In22": [4.68, 2.93, 8.87], "In24": [2.62, 0.22, 9.12], "In27": [0.74, 7.83, 3.51], "O42": [2.72, 6.7, 3.85], "O43": [5.46, 4.9, 9.49], "O44": [3.95, 10.28, 7.15], "O60": [4.01, 10.14, 10.13], "O61": [3.98, 7.1, 6.41], "O67": [10.76, 5.86, 4.9], "O68": [6.14, 4.88, 1.04], "O72": [1.49, 8.16, 5.64], "O73": [4.14, 7.26, 9.14], "O80": [9.74, 10.04, 6.94], "O86": [5.98, 1.95, 10.22], "O87": [9.29, 4.48, 6.99], "O89": [3.72, 4.35, 7.54], "Zn92": [7.3, 4.82, 10.06], "Zn98": [5.09, -0.07, 0.1], "Sb105": [2.25, 6.27, 5.79]}}]}